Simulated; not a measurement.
{"title": "The residual resistivity of Ir (fcc) with Al on sites of Ir, 2.9 for each 100 of all its sites", "composition, at.%": {"Ir": 97.1, "Al": 2.9}, "the perfect crystal": "Ir (fcc), Fm-3m (225)", "series": ["The residual resistivity of Ir (fcc) with Al on sites of Ir", "The residual resistivity of Ir (fcc) with defects, about 3 for each 100 of all the crystal's sites", "The residual resistivity of metals with Al on sites of the host, about 3 for each 100 of all the crystal's sites"], "method": "The Kubo–Greenwood formula, summed by our own script on the levels and velocities of plane-wave PAW DFT in VASP 6.6.1, in r²SCAN, PBEsol and LDA, all on structures that PBEsol relaxed at 400 eV on 2×2×2 k-points. Each method has one self-consistent run on each cell, on 8 other inequivalent k-points, at 400 eV, with a Gaussian smearing of 0.1 eV and the PBE PAW datasets Al and Ir. The runs have no spin, and no moments were tried. A periodic cell conducts perfectly by itself, so each one's conductivity, as a mean over directions, was summed with an added scattering rate η of 0.1 to 0.5 eV (a Lorentzian's half width), and fitted to 1/(ρ + aη) + cη. The result is the cells' mean ρ, and the extrapolation is our own. The atoms are at rest, so it leaves out phonons, as well as grain boundaries, surfaces, spin–orbit coupling and localisation beyond the cell.", "structures found by": "Three supercells of different shapes each had 208 Ir sites. In each, 6 random Ir atoms were replaced by Al. Each cell was shaken and relaxed on the learned potential PET-MAD, and PBEsol then relaxed its atoms and its cell. The disorder is frozen in, and wasn't annealed. We didn't calculate whether the crystal would hold so much, or would hold it in this form, so a real film may instead have other defects, clusters or a second phase.", "our tests": "We compared about 680 of our results with about 3 defects for each 100 sites, in PBEsol, with the dilute limit by another method and program, which they needn't match exactly. In hosts with ample carriers, about 530 defects with no spin gave a median of 0.99 times that limit, with four fifths between 0.78 and 1.22 times, and all between 0.3 and 2.5. Another 70 weak scatterers, whose limit is under 5 µΩ·cm, gave 0.8 to 2.3 times, and 34 that were run with spin 0.2 to 1.9. In semimetals and other hosts with few carriers, 46 gave 0.1 to 3.3 times. That leaves out the cases that we call unresolved and ten whose guests lay in another place, and no larger amount was compared. The functionals share these errors, so their spread is no bound on them.", "lab check": "This method narrowly passed its lab check on crystals. r²SCAN (or PBEsol, for three with moments) was off by a factor of 1.32 on average, where our limit for passing is 1.35, against the measured residual resistivities of 21 crystals with 2 to 26% of vacancies or solutes. It gave 0.6 to 1.3 times the measured value, but 3.5 times for one nitride whose perfect crystal is unstable. It put in the right order all ten pairs that differ only in amount, and whose measured values differ by over 20%. None had interstitials or exchanged atoms, and none was of NiAl, TiN, Ru, Mo, Rh or Ir.", "doubts": ["Spin–orbit coupling, which these values lack, raised the resistivity of a lone defect of their sort by 15% in our other runs."], "results": {"r²SCAN": {"the residual resistivity, in µΩ·cm": 10.9, "the same from each cell alone, µΩ·cm": [9.7, 11.8, 11.3], "the same from η of 0.2 to 0.6 eV, µΩ·cm": 11.6, "the same for the perfect crystal, which should give zero, µΩ·cm": 0.1, "states at the Fermi level, per eV and atom": 0.84, "the perfect crystal's states there": 0.81}, "PBEsol": {"the residual resistivity, in µΩ·cm": 11.2, "the same from each cell alone, µΩ·cm": [10.1, 12.1, 11.3], "the same from η of 0.2 to 0.6 eV, µΩ·cm": 11.8, "the same for the perfect crystal, which should give zero, µΩ·cm": 0.1, "states at the Fermi level, per eV and atom": 0.88, "the perfect crystal's states there": 0.84}, "LDA": {"the residual resistivity, in µΩ·cm": 11.1, "the same from each cell alone, µΩ·cm": [9.9, 11.9, 11.4], "the same from η of 0.2 to 0.6 eV, µΩ·cm": 11.7, "the same for the perfect crystal, which should give zero, µΩ·cm": 0.1, "states at the Fermi level, per eV and atom": 0.87, "the perfect crystal's states there": 0.84}}, "the methods' range, as % of their mean": 3, "the resistivity over the number of defects for each 100 of all the sites, µΩ·cm": {"r²SCAN": 3.8, "PBEsol": 3.9, "LDA": 3.8}, "each element's rough share of the states at the Fermi level within the atoms' spheres, in r²SCAN, %": {"Ir": 100, "Al": 0}, "the relaxed cells, in PBEsol": {"density, g/cm³": 22.1, "the perfect crystal's density, g/cm³": 22.6, "swelling over the perfect crystal with as many sites, % by volume (unsure by 0.5 points or more)": -0.1, "the largest principal strain of any cell against the perfect crystal, at equal volumes, % (unsure by up to 2 points)": 0.1, "rms move of the atoms from their sites, Å": 0.01, "shortest and typical distance from an atom of the first element to the nearest of the second, Å": {"Al–Al": [2.79, 4.48], "Al–Ir": [2.66, 2.69], "Ir–Ir": [2.67, 2.7]}}, "the first cell": {"vectors, Å": [[3.835, -9.584, 9.585], [3.831, -7.67, -11.502], [13.41, 5.748, 0.003]], "atoms, Å": [["Al", 15.33, -0.01, -3.84], ["Al", 11.5, -7.69, 7.69], ["Al", 3.85, -1.94, -1.94], ["Al", 11.48, 1.92, 1.91], ["Al", 3.84, 0.07, 0.0], ["Al", 3.83, -1.95, 1.94], ["Ir", 17.26, -3.84, -9.58], ["Ir", 17.24, -5.76, -7.67], ["Ir", 17.24, -7.67, -5.75], ["Ir", 15.33, -11.51, -3.84], ["Ir", 17.24, -9.59, -3.83], ["Ir", 19.16, -7.68, -3.83], ["Ir", 15.33, -13.41, -1.92], ["Ir", 17.24, -11.52, -1.91], ["Ir", 19.16, -9.6, -1.91], ["Ir", 11.5, -5.75, -9.59], ["Ir", 13.41, -3.84, -9.59], ["Ir", 15.33, -1.93, -9.58], ["Ir", 9.58, -9.59, -7.67], ["Ir", 11.5, -7.67, -7.67], ["Ir", 13.41, -5.75, -7.67], ["Ir", 15.34, -3.86, -7.69], ["Ir", 9.58, -11.5, -5.75], ["Ir", 11.5, -9.58, -5.75], ["Ir", 13.41, -7.67, -5.76], ["Ir", 15.33, -5.75, -5.76], ["Ir", 17.23, -3.84, -5.74], ["Ir", 9.58, -13.42, -3.83], ["Ir", 11.49, -11.5, -3.83], ["Ir", 13.4, -9.59, -3.84], ["Ir", 15.32, -7.67, -3.84], ["Ir", 17.24, -5.76, -3.83], ["Ir", 9.58, -15.33, -1.92], ["Ir", 11.5, -13.43, -1.92], ["Ir", 13.41, -11.51, -1.92], ["Ir", 15.33, -9.59, -1.92], ["Ir", 17.24, -7.67, -1.91], ["Ir", 15.32, -11.49, 0.01], ["Ir", 17.25, -9.59, 0.01], ["Ir", 19.16, -7.68, 0.01], ["Ir", 5.78, -7.69, -9.6], ["Ir", 7.65, -5.76, -9.57], ["Ir", 9.58, -3.84, -9.58], ["Ir", 5.74, -9.59, -7.67], ["Ir", 7.67, -7.67, -7.67], ["Ir", 9.58, -5.76, -7.67], ["Ir", 11.5, -3.83, -7.67], ["Ir", 13.42, -1.92, -7.66], ["Ir", 15.32, -0.01, -7.65], ["Ir", 5.75, -11.51, -5.75], ["Ir", 7.67, -9.58, -5.76], ["Ir", 9.58, -7.67, -5.75], ["Ir", 11.49, -5.75, -5.74], ["Ir", 13.42, -3.83, -5.76], ["Ir", 15.33, -1.91, -5.74], ["Ir", 7.65, -11.5, -3.84], ["Ir", 9.59, -9.59, -3.84], ["Ir", 11.5, -7.67, -3.83], ["Ir", 13.41, -5.75, -3.84], ["Ir", 15.33, -3.83, -3.84], ["Ir", 7.66, -13.41, -1.92], ["Ir", 9.58, -11.51, -1.92], ["Ir", 11.5, -9.58, -1.91], ["Ir", 13.41, -7.67, -1.91], ["Ir", 15.33, -5.75, -1.92], ["Ir", 17.25, -3.84, -1.91], ["Ir", 7.67, -15.34, 0.0], ["Ir", 9.58, -13.42, 0.0], ["Ir", 11.5, -11.51, 0.0], ["Ir", 13.42, -9.59, 0.01], ["Ir", 15.33, -7.67, 0.0], ["Ir", 17.25, -5.76, 0.0], ["Ir", 13.41, -11.5, 1.93], ["Ir", 15.32, -9.59, 1.91], ["Ir", 17.24, -7.67, 1.93], ["Ir", 3.83, -7.67, -7.66], ["Ir", 5.76, -5.76, -7.68], ["Ir", 7.66, -3.83, -7.66], ["Ir", 5.74, -7.67, -5.76], ["Ir", 7.66, -5.75, -5.74], ["Ir", 9.58, -3.84, -5.75], ["Ir", 11.5, -1.92, -5.75], ["Ir", 13.41, 0.0, -5.74], ["Ir", 5.75, -9.6, -3.84], ["Ir", 7.66, -7.67, -3.84], ["Ir", 9.6, -5.75, -3.84], ["Ir", 11.49, -3.84, -3.83], ["Ir", 13.42, -1.92, -3.84], ["Ir", 5.75, -11.51, -1.92], ["Ir", 7.67, -9.59, -1.92], ["Ir", 9.57, -7.66, -1.92], ["Ir", 11.5, -5.75, -1.91], ["Ir", 13.41, -3.83, -1.92], ["Ir", 15.32, -1.92, -1.92], ["Ir", 7.67, -11.5, 0.0], ["Ir", 9.58, -9.59, 0.0], ["Ir", 11.5, -7.67, 0.0], ["Ir", 13.41, -5.75, 0.0], ["Ir", 15.33, -3.85, 0.01], ["Ir", 7.67, -13.42, 1.92], ["Ir", 9.58, -11.5, 1.92], ["Ir", 11.49, -9.58, 1.92], ["Ir", 13.41, -7.67, 1.92], ["Ir", 15.34, -5.75, 1.92], ["Ir", 17.24, -3.83, 1.92], ["Ir", 13.41, -9.58, 3.85], ["Ir", 15.33, -7.67, 3.83], ["Ir", 17.24, -5.76, 3.83], ["Ir", 3.83, -5.76, -5.76], ["Ir", 5.74, -3.83, -5.75], ["Ir", 7.67, -1.93, -5.77], ["Ir", 3.83, -7.66, -3.82], ["Ir", 5.74, -5.75, -3.84], ["Ir", 7.66, -3.84, -3.84], ["Ir", 9.57, -1.92, -3.83], ["Ir", 11.5, -0.01, -3.83], ["Ir", 13.41, 1.91, -3.83], ["Ir", 5.75, -7.67, -1.92], ["Ir", 7.67, -5.76, -1.92], ["Ir", 9.57, -3.83, -1.91], ["Ir", 11.51, -1.93, -1.92], ["Ir", 13.41, -0.01, -1.92], ["Ir", 5.75, -9.59, 0.0], ["Ir", 7.67, -7.68, 0.0], ["Ir", 9.58, -5.74, 0.0], ["Ir", 11.49, -3.83, 0.0], ["Ir", 13.41, -1.92, 0.0], ["Ir", 15.32, 0.0, -0.01], ["Ir", 5.75, -11.49, 1.91], ["Ir", 7.67, -9.59, 1.92], ["Ir", 9.58, -7.66, 1.92], ["Ir", 11.5, -5.75, 1.92], ["Ir", 13.41, -3.84, 1.92], ["Ir", 15.33, -1.93, 1.92], ["Ir", 7.67, -11.5, 3.84], ["Ir", 9.58, -9.58, 3.84], ["Ir", 11.5, -7.67, 3.84], ["Ir", 13.41, -5.75, 3.84], ["Ir", 15.33, -3.84, 3.84], ["Ir", 13.41, -7.67, 5.76], ["Ir", 15.33, -5.74, 5.77], ["Ir", 17.25, -3.84, 5.75], ["Ir", 1.92, -3.84, -5.74], ["Ir", 3.83, -3.84, -3.83], ["Ir", 5.75, -1.92, -3.84], ["Ir", 7.66, 0.0, -3.84], ["Ir", 3.83, -5.75, -1.93], ["Ir", 5.74, -3.83, -1.91], ["Ir", 7.65, -1.9, -1.92], ["Ir", 9.57, 0.0, -1.91], ["Ir", 11.49, 1.92, -1.91], ["Ir", 13.42, 3.82, -1.91], ["Ir", 3.84, -7.67, 0.0], ["Ir", 5.76, -5.75, 0.01], ["Ir", 7.66, -3.83, 0.0], ["Ir", 9.57, -1.91, 0.0], ["Ir", 11.49, 0.01, 0.02], ["Ir", 13.4, 1.91, 0.01], ["Ir", 5.76, -7.67, 1.92], ["Ir", 7.66, -5.76, 1.91], ["Ir", 9.58, -3.83, 1.92], ["Ir", 11.5, -1.91, 1.92], ["Ir", 13.4, 0.0, 1.92], ["Ir", 5.75, -9.59, 3.84], ["Ir", 7.66, -7.66, 3.83], ["Ir", 9.58, -5.75, 3.84], ["Ir", 11.5, -3.83, 3.83], ["Ir", 13.41, -1.92, 3.84], ["Ir", 15.33, 0.0, 3.84], ["Ir", 5.75, -11.52, 5.75], ["Ir", 7.67, -9.59, 5.75], ["Ir", 9.59, -7.67, 5.76], ["Ir", 11.5, -5.76, 5.76], ["Ir", 13.42, -3.85, 5.75], ["Ir", 15.33, -1.92, 5.75], ["Ir", 13.41, -5.75, 7.67], ["Ir", 15.34, -3.82, 7.67], ["Ir", 1.92, -3.84, -1.91], ["Ir", 5.73, -0.01, -1.91], ["Ir", 3.83, -3.85, 0.0], ["Ir", 5.71, -1.89, 0.0], ["Ir", 7.64, 0.0, 0.0], ["Ir", 9.57, 1.92, 0.0], ["Ir", 11.51, 3.84, 0.0], ["Ir", 3.83, -5.75, 1.92], ["Ir", 5.74, -3.82, 1.91], ["Ir", 7.64, -1.93, 1.93], ["Ir", 9.58, 0.0, 1.91], ["Ir", 3.84, -7.66, 3.83], ["Ir", 5.74, -5.75, 3.83], ["Ir", 7.66, -3.84, 3.84], ["Ir", 9.57, -1.92, 3.83], ["Ir", 11.49, 0.0, 3.84], ["Ir", 5.76, -7.67, 5.76], ["Ir", 7.67, -5.74, 5.74], ["Ir", 9.58, -3.84, 5.75], ["Ir", 11.5, -1.93, 5.76], ["Ir", 5.77, -9.6, 7.67], ["Ir", 7.68, -7.68, 7.67], ["Ir", 9.58, -5.76, 7.67], ["Ir", 1.96, -1.89, 0.0], ["Ir", 5.76, 1.93, 0.01], ["Ir", 1.91, -3.83, 1.91], ["Ir", 5.74, -0.01, 1.91], ["Ir", 3.83, -3.84, 3.83], ["Ir", 3.84, -5.76, 5.76], ["Ir", 3.83, -7.66, 7.67], ["Ir", 0.02, 0.0, 0.0]]}, "run_times": ["relaxations with the learned potential PET-MAD, and not DFT, 4 runs (208 atoms): 25 to 32 s each on 4 vCPUs (AMD EPYC).", "PBEsol relaxation, in VASP, 4 runs (208 atoms): 1,807 to 4,267 s each on 32 vCPUs (AMD EPYC, Intel Xeon).", "r²SCAN single point with optical matrix elements, in VASP, 6 runs (208 atoms): 3,081 to 8,216 s each on 32 vCPUs (AMD EPYC, Intel Xeon).", "PBEsol single point with optical matrix elements, in VASP, 6 runs (208 atoms): 2,370 to 6,018 s each on 32 vCPUs (AMD EPYC).", "LDA single point with optical matrix elements, in VASP, 6 runs (208 atoms): 1,721 to 8,496 s each on 32 vCPUs (AMD EPYC, Intel Xeon)."]}